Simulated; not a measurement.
{"film": "amorphous In–Ga–Zn oxide (In:Ga:Zn = 1:4:1)", "defect": "an oxygen vacancy", "method": "Plane-wave PAW DFT in VASP 6.6.1, with the potentials In_d, Ga_d_GW, Zn, O and H, at 450 eV, in a periodic amorphous cell of about 72 metal atoms, made self-consistent at the one k-point (¼, ¼, ¼). Each run begins with a rough one in PBEsol, which in a charged cell gives a BRMIX warning, as it starts from neutral atoms. Every run is a single point at a structure that r²SCAN relaxed in our DFT code, in a cell that a learned potential had quenched. A defect's structure is a minimum from a search about one site. It needn't be the lowest there, nor its charge the stable one. The cell has one defect for about 100 O, and a uniform background cancels any charge. Its O are matched to the perfect film's by the least movement, which also names any vacant site, and a distance from the defect is from the nearest of that site and its H. r²SCAN and LAK are meta-GGAs, and HSE06 is a screened hybrid. A hyperfine coupling, as ESR or ENDOR sees it, is between the cell's one unpaired electron and a nucleus, with the atoms at rest, scalar relativity and no spin–orbit coupling. It has an isotropic (Fermi contact) part and a dipolar one, and its principal values include both. The core's polarisation is included for O, and left out for the metals. The nuclear g-factors are 5.586 for ¹H, −0.758 for ¹⁷O, 1.231 for ¹¹⁵In, 1.344 for ⁶⁹Ga and 0.350 for ⁶⁷Zn, from PySCF's table. An atom's spin is that within its own sphere, so the atoms' spins add up to less than one, and H's small sphere holds only about 37% of a neutral H atom's. The spread is the share of the atoms over which the spin lies, by the participation ratio of their spins' sizes. The pattern's standard deviation is that in field of all the ESR lines together, resolved splittings included, from the couplings of all the cell's In, Ga and H, taken as those isotopes, over all directions, at a g of 2 and in a much greater field. It isn't one line's width, and where one nucleus gives most of it, ESR may see separate lines. In, Ga and Zn count as bonded to O within 2.65, 2.35 and 2.5 Å, and to H within 2.45, 2.2 and 2.25, and H to O within 1.3.", "film's_making": "The film is modelled by 8 cubic, periodic and stoichiometric cells of 174 atoms, with no surface and no hydrogen of their own. A learned potential cooled each from a melt, at 10 K/ps from 1,900 to 700 K, at no pressure. r²SCAN relaxed the cells to zero pressure, though a cube keeps a shear stress of about 1 GPa, and aged them: it put a vacancy (neutral, and +2) or a proton at each O, or a hydride beside each metal atom, relaxed, undid that and relaxed again, and kept any form that was over 0.04 eV lower with no O–O or metal–metal bond. A wider search can still find lower ones. A sputtered or ALD film isn't made so, and its structure may differ.", "known_errors": "Such a form is almost never the stable one, and many sites have none. Of about 2,100, 99% lay over the mean of the two neighbouring charges in HSE06, and a neutral H atom by 1.7 to 3.2 eV. In eight small radicals in r²SCAN, each element's largest principal values were on average within 3% of those of PySCF with all electrons. In another, whose spin lies in a p orbital of O, r²SCAN's isotropic part there was 50% too large, and HSE06's 4%. At a Zn with spin in its d shell, the core's term that is left out can exceed the isotropic coupling. In six defects' cells in r²SCAN, four k-points moved the largest isotropic coupling by at most 3%, though in three the gap closed, so a larger cell, which wasn't tried, might not hold the electron so. LAK's and HSE06's values are at r²SCAN's structure, and would differ at their own. No second code has repeated a film.", "lab_check": "Against the largest principal values at ten nuclei, of interstitial Zn in ZnSe, H in CaF₂, muonium in MgO and the radicals ZnH, GaO and InO, HSE06's median miss was 5%, with eight within 30%, which passes our bars of 15% and three quarters. r²SCAN's was 5%, and LAK's 6%. But the only Ga and In among them, in GaO and InO, were 46 and 68% too small in HSE06, 30 and 44% in r²SCAN, and 10 and 12% in LAK. We found no measured coupling of a vacancy, or in a film.", "series": "Hyperfine couplings: oxygen vacancies in amorphous In–Ga–Zn oxide (In:Ga:Zn = 1:4:1)", "cell": {"name": "cell 7, site 170, from a later search", "atoms_with_no_defect": "In12 Ga48 Zn12 O102", "side_Å": 12.89, "film's_density_g/cm³": 5.53}, "charge": "+1", "metals_about_the_vacant_site_in_the_perfect_film": "Ga2Zn", "atoms_within_4_Å_of_the_defect_or_described_below,_by_their_numbers_in_this_cell,_xyz_in_Å": "the vacant site: 0.00 0.00 0.00; Ga 22: -1.41 1.00 0.41; Zn 67: -0.23 -1.50 0.92; O 103: 1.23 -1.47 -0.46; Ga 27: 2.08 0.13 -1.07; O 155: -1.07 2.06 -1.03; O 158: 1.34 -0.97 2.13; O 149: -1.59 -2.42 -0.63; O 148: 1.37 0.69 -2.68; O 79: -3.06 0.38 -0.16; O 87: 2.46 1.90 -0.55; O 116: -1.55 1.87 2.03; Zn 68: -1.02 1.62 -2.93; In 7: 2.91 -1.87 1.05; O 108: -1.01 -2.83 2.11; Zn 66: -3.39 -1.45 -0.20; O 115: 3.67 -0.62 -0.49; O 130: 0.27 -2.29 -3.09; In 8: 1.76 -3.02 -1.85; Zn 60: -0.24 3.35 2.09; O 160: -1.02 -0.58 3.81; Ga 56: -3.90 1.28 -1.52", "electrons": "one more than O²⁻, OH⁻, H⁻ and H₂ need", "spin's_spread": {"r²SCAN": 0.035, "LAK": 0.036, "HSE06": 0.032}, "atom_with_the_most_spin_in_its_sphere": {"r²SCAN": "Ga 22", "LAK": "Ga 22", "HSE06": "Ga 22"}, "nuclei,_which_are_any_H_and_the_atoms_with_the_most_spin_or_contact_density": [{"nucleus": "⁶⁹Ga of atom 22", "neighbours": "O at 1.83, 1.84 and 1.86 Å; nearest metal Zn at 2.81 Å", "from_the_defect_Å": 1.77, "in_the_perfect_film": "O at 1.83, 1.83, 1.85 and 1.85 Å; nearest metal Ga at 2.88 Å", "moved_from_there_Å": 0.21, "spin_in_s,_p_and_d": {"r²SCAN": "0.093 0.109 0.011", "LAK": "0.095 0.106 0.010", "HSE06": "0.097 0.115 0.013"}, "isotropic_coupling_MHz": {"r²SCAN": 1770, "LAK": 1820, "HSE06": 1826}, "principal_values_MHz": {"r²SCAN": [1696, 1699, 1916], "LAK": [1742, 1745, 1973], "HSE06": [1749, 1751, 1979]}}, {"nucleus": "⁶⁷Zn of atom 67", "neighbours": "O at 1.95, 2.01, 2.05 and 2.26 Å; nearest metal Ga at 2.81 Å", "from_the_defect_Å": 1.78, "in_the_perfect_film": "O at 1.95, 2.02, 2.04, 2.09 and 2.10 Å; nearest metal In at 3.00 Å", "moved_from_there_Å": 0.33, "spin_in_s,_p_and_d": {"r²SCAN": "0.033 0.043 0.018", "LAK": "0.033 0.043 0.017", "HSE06": "0.037 0.045 0.015"}, "isotropic_coupling_MHz": {"r²SCAN": 146, "LAK": 137, "HSE06": 154}, "principal_values_MHz": {"r²SCAN": [136, 137, 165], "LAK": [126, 128, 157], "HSE06": [144, 145, 173]}}, {"nucleus": "¹⁷O of atom 116", "neighbours_(and_how_many_O_each_metal_has)": "Ga at 1.84 Å (3 O), Ga at 1.85 Å (4 O), Zn at 1.98 Å (4 O)", "from_the_defect_Å": 3.17, "in_the_perfect_film": "Ga at 1.83 Å (4 O), Ga at 1.84 Å (4 O), Zn at 1.99 Å (4 O)", "moved_from_there_Å": 0.08, "spin_in_s,_p_and_d": {"r²SCAN": "0.005 0.076 0.000", "LAK": "0.005 0.079 0.000", "HSE06": "0.005 0.073 0.000"}, "isotropic_coupling_MHz": {"r²SCAN": -45.5, "LAK": -48.7, "HSE06": -43.3}, "principal_values_MHz": {"r²SCAN": [-29.8, -30.1, -76.5], "LAK": [-33.5, -33.9, -78.6], "HSE06": [-28.0, -28.5, -73.3]}}, {"nucleus": "¹⁷O of atom 79", "neighbours_(and_how_many_O_each_metal_has)": "Ga at 1.83 Å (4 O), Ga at 1.86 Å (3 O), Zn at 1.86 Å (4 O)", "from_the_defect_Å": 3.09, "in_the_perfect_film": "Ga at 1.85 Å (4 O), Zn at 1.85 Å (4 O), Ga at 1.87 Å (5 O)", "moved_from_there_Å": 0.2, "spin_in_s,_p_and_d": {"r²SCAN": "0.007 0.050 0.000", "LAK": "0.007 0.053 0.000", "HSE06": "0.007 0.048 0.000"}, "isotropic_coupling_MHz": {"r²SCAN": -60.4, "LAK": -62.4, "HSE06": -60.0}, "principal_values_MHz": {"r²SCAN": [-50.1, -50.3, -80.9], "LAK": [-52.4, -52.7, -82.1], "HSE06": [-49.6, -50.1, -80.1]}}, {"nucleus": "⁶⁹Ga of atom 56", "neighbours": "O at 1.81, 1.83, 1.83 and 1.86 Å; nearest metal Zn at 3.07 Å", "from_the_defect_Å": 4.37, "in_the_perfect_film": "O at 1.83, 1.86, 1.87, 1.98 and 2.17 Å; nearest metal Ga at 2.88 Å", "moved_from_there_Å": 0.61, "spin_in_s,_p_and_d": {"r²SCAN": "0.003 0.003 0.001", "LAK": "0.003 0.003 0.001", "HSE06": "0.003 0.003 0.001"}, "isotropic_coupling_MHz": {"r²SCAN": 59.7, "LAK": 55.9, "HSE06": 52.4}, "principal_values_MHz": {"r²SCAN": [56.7, 57.0, 65.2], "LAK": [52.8, 53.1, 61.7], "HSE06": [49.5, 49.8, 57.9]}}, {"nucleus": "¹¹⁵In of atom 7", "neighbours": "O at 2.11, 2.11, 2.13, 2.16, 2.30 and 2.33 Å; nearest metal Ga at 3.03 Å", "from_the_defect_Å": 3.62, "in_the_perfect_film": "O at 2.07, 2.11, 2.17, 2.19, 2.27 and 2.33 Å; nearest metal Zn at 3.00 Å", "moved_from_there_Å": 0.38, "spin_in_s,_p_and_d": {"r²SCAN": "0.001 0.000 0.000", "LAK": "0.001 0.000 0.000", "HSE06": "0.001 0.000 0.000"}, "isotropic_coupling_MHz": {"r²SCAN": 44.3, "LAK": 35.3, "HSE06": 35.0}, "principal_values_MHz": {"r²SCAN": [43.6, 43.6, 45.5], "LAK": [34.6, 34.9, 36.5], "HSE06": [34.3, 34.3, 36.3]}}], "ESR_pattern's_standard_deviation_mT": {"whole": {"r²SCAN": 71.2, "LAK": 73.1, "HSE06": 73.3}, "without_the_nucleus_that_adds_most": {"r²SCAN": 7.3, "LAK": 6.1, "HSE06": 5.8}}, "run_times": ["r²SCAN single point with spin, and hyperfine couplings, in VASP (173 atoms): 1,310 s on 16 vCPUs (Intel Xeon).", "LAK single point with spin, and hyperfine couplings, in VASP (173 atoms): 3,221 s on 16 vCPUs (AMD EPYC).", "HSE06 single point with spin, and hyperfine couplings, in VASP (173 atoms): 3,561 s on 32 vCPUs (Intel Xeon)."]}